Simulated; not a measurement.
{"formula": "CsMnFe2Br8", "space_group": "Cm", "property": "band gap", "method": {"name": "HSE06, without phonons or spin–orbit coupling", "program": "dft", "known_error": "In our tests on 44 magnetic insulators of 3d metals, HSE06 missed the measured gap, mostly an edge of absorption, by 0.7 eV on average, and was usually too wide."}, "notes": ["The least direct gap is taken within one spin.", "HSE06's band edges were sought on its k-mesh, at points where the ground state's bands lie at or near their edges, and where its own levels pointed to a narrower gap. So a place that symmetry doesn't fix is usually taken from those bands, and is only rough.", "Coordinates of k are in the reciprocal axes of the conventional cell.", "The remaining notes are on the crystal's structure and ground state.", "r²SCAN+U+rVV10 can choose the wrong magnetic order, or give one to a crystal that really has none.", "With a U, an order of the d orbitals can distort a crystal far more than it really does."], "caution": "The crystal's structure or ground state is in some doubt; see the notes after the results.", "values": {"band_gap_eV": 1.52, "gap_type": "indirect, but nearly direct", "valence_top_at": "near k = (0, 0.5, 0)", "conduction_bottom_at": "zone-boundary point k = (1, 0, −0.5)", "least_direct_gap_eV": 1.54, "least_direct_gap_at": "near k = (0.04, 0.6, −0.01)", "sizes_of_the_largest_moments_within_atomic_spheres_μB": {"Mn": 4.47, "Fe": 3.91, "Br": 0.15}}, "structure": {"cell": {"a": 10.79, "b": 7.478, "c": 9.923, "beta": 101.03}, "sites": [["Cs", "2a", 0, 0, 0], ["Mn", "2a", 0.0091, 0, 0.523], ["Fe", "2a", 0.3807, 0, 0.7155], ["Fe", "2a", 0.6002, 0, 0.3054], ["Br", "2a", 0.2413, 0, 0.4902], ["Br", "2a", 0.3284, 0, 0.9396], ["Br", "2a", 0.6782, 0, 0.102], ["Br", "2a", 0.7564, 0, 0.5072], ["Br", "4b", 0.0382, 0.2528, 0.7066], ["Br", "4b", 0.4638, 0.2497, 0.3073]], "relaxed_in": "r²SCAN+U+rVV10 (U = 1.7 eV on Mn and 2.5 eV on Fe)", "starting_structure": "a calculated one from the Alexandria database"}, "ground_state": {"method": "r²SCAN+U+rVV10", "program": "dft", "energy_above_hull_meV_per_atom": 72, "band_gap_eV": 0.95, "magnetic_order": "ferrimagnetic", "kind_of_order_is_decided_in_this_method": false}, "notes_on_the_results": {"notes": ["Both edges belong to the minority spin.", "The remaining notes are on the crystal's structure and ground state.", "The crystal's relaxation began in space group C2/m with 12 atoms in the primitive cell, and didn't keep that symmetry.", "The magnetic order is undecided, since the lowest states are too close to rank with confidence."]}, "run_times": {"this_property": ["HSE06 single point with band energies (12 atoms, 24 k-points, bands at 8 k-points, spin-polarised): 1.9 min on 16 vCPUs (Intel Xeon)."]}}